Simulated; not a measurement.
{"formula": "V4BC2", "space_group": "Cmcm", "property": "optical response and colour of a metal", "method": {"name": "r²SCAN", "program": "dft", "known_error": "In our tests on 21 metals, its reflectance near 633 nm missed the measured one by 4 percentage points in the median, but by 19 to 28 in copper, TiN and AuAl₂, and in an earlier test by 38 in VN."}, "notes": ["The spectrum is that of independent particles, without local fields or spin–orbit coupling. The free electrons' damping isn't calculated, but taken as 0.1 eV. The transitions between bands are smeared by 0.1 eV, and their lifetimes, which would smooth peaks and dips, are left out.", "A reflectance is a flat surface's at normal incidence, and the colour is that of its mirror reflection in daylight. They and ε are means over polarisations. The film is free-standing and has that mean ε, and the sunlight is AM1.5G. The sphere is far smaller than the wavelength, and a value for a range is a mean over photon energy.", "The lowest plasmon is taken as the first energy at which ε₁ rises through zero with an ε₂ under 2, or under 5 if that zero is sharp. The strongest peak of energy loss can lie far higher. Over 8 eV ε₁ often grazes zero, so the plasmon can be many eV wide, and another zero could have counted. Its energy hasn't been tested against measurement."], "structure": {"cell": {"a": 2.955, "b": 9.503, "c": 9.791}, "sites": [["V", "4a", 0, 0, 0], ["V", "4c", 0, 0.4449, 0.25], ["V", "8f", 0, 0.2704, 0.6172], ["B", "4c", 0, 0.1042, 0.25], ["C", "8f", 0, 0.3625, 0.0642]], "relaxed_in": "r²SCAN", "starting_structure": "a calculated one from the Alexandria database"}, "values": {"unscreened_plasma_energy_of_free_electrons_eV": 2.69, "least_unscreened_plasma_energy_over_polarisations_eV": 2.45, "polarisation_of_plasmon_and_onset": "along a", "lowest_plasmon_eV": 12.29, "interband_onset_eV": null, "reflectance_percent": {"450 nm": 46, "550 nm": 53, "633 nm": 56, "650 nm": 56}, "permittivity_at_633_nm": {"ε1": -0.07, "ε2": 22}, "interband_ε2": {"0.5 eV": 76, "0.75 eV": 63, "1 eV": 43, "1.25 eV": 39, "1.5 eV": 32, "2 eV": 21, "3 eV": 17, "5 eV": 12}, "plasmonic_quality_−ε1/ε2_at_633_nm": 0.0, "colour_CIELAB": {"L*": 78, "a*": 0, "b*": 6, "C*": 6}, "sunlight_absorbed_by_an_opaque_piece_percent": 42, "daylight_through_a_10_nm_film_percent": 23, "width_of_hyperbolic_range_eV": 0.0, "absorption_of_a_small_sphere_in_water_um2_per_um3": {"400 to 700 nm": 13, "700 to 1350 nm": 4.2}, "mean_interband_ε2_from_800_to_2500_nm": 49}, "ground_state": {"method": "r²SCAN", "program": "dft", "energy_above_hull_meV_per_atom": 52, "magnetic_order": "none"}, "notes_on_the_results": {"notes": ["The free electrons' plasma energy is 2.69 eV (3.1 along a, 2.5 along b and 2.5 along c). The plasmon is given for light polarised along a, where the crystal conducts best. That polarisation's ε₁ first rises through zero at 1.00 eV, but with an ε₂ of 38 that is too damped to count as a plasmon. The lowest zero that is sharp, or has little loss, is the plasmon at 12.29 eV.", "For light polarised along a, the ε₂ of the transitions between bands is already over 1 at 0.3 eV, the lowest energy that is looked at, so no onset is given. A clear window, in which it stays under 1 just above the plasmon, is looked for only where the plasmon lies under 5 eV.", "At 633 nm, by axis, ε is 3.9 + 21i along a, −4.0 + 20i along b and −0.18 + 25i along c. Depending on the polarisation, it reflects 52% along a, 58% along b and 57% along c, a contrast of 6 points.", "The absorption of a small sphere of it in water has no strong, clear peak between 0.5 and 5 eV, but rises to 42 μm² per μm³ by 5 eV. The sphere's plasmon needs ε₁ near −3.5 and a small ε₂.", "From 0.3 eV, the lowest energy that is looked at, to 2.19 eV, ε₁ is negative for one polarisation and positive for another, and that is the widest of several such stretches. But to count as hyperbolic it has to be larger in size than ε₂ in both, and no such range is 0.05 eV wide. Within that stretch it comes nearest at 1.96 eV, where ε is 3.9 + 21i along a, −4.0 + 20i along b and −0.18 + 25i along c."]}, "run_times": {"this_property": ["r²SCAN single point with independent-particle optics (14 atoms, 450 k-points, 225-point k-mesh for the optics, 152 bands, k·p interpolation between the k-points): 1.8 min on 4 vCPUs (AMD EPYC)."]}}